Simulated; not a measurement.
{"formula": "Rb2Pb(OH)6", "space_group": "R-3", "property": "band gap", "method": {"name": "HSE06, without phonons or spin–orbit coupling, but for the values that name the coupling", "program": "dft", "known_error": "In our tests on 150 semiconductors to which it gave 1 to 4 eV, HSE06 missed the measured gap by 0.3 eV on average, and was up to about 1 eV too narrow in ionic ones."}, "notes": ["The change that spin–orbit coupling makes to the gap is from HSE06 made self-consistent with it.", "Coordinates of k are in the reciprocal axes of the conventional cell."], "values": {"band_gap_eV": 3.79, "gap_type": "direct", "valence_top_at": "Γ", "conduction_bottom_at": "Γ", "least_direct_gap_eV": 3.79, "band_gap_with_spin_orbit_eV": 3.79, "least_direct_gap_with_spin_orbit_eV": 3.79}, "structure": {"cell": {"a": 6.867, "c": 12.992}, "sites": [["Rb", "6c", 0, 0, 0.2897], ["Pb", "3a", 0, 0, 0], ["O", "18f", 0.0396, 0.4597, 0.7632], ["H", "18f", 0.007, 0.5609, 0.803]], "relaxed_in": "r²SCAN", "starting_structure": "a calculated one, made by putting other elements into a structure from the Materials Project or the Crystallography Open Database and relaxing it with the learned potential PET-OMat"}, "ground_state": {"method": "r²SCAN", "program": "dft", "energy_above_hull_meV_per_atom": 0, "band_gap_eV": 2.8, "band_gap_with_spin_orbit_eV": 2.8, "magnetic_order": "none"}, "notes_on_the_results": {"notes": ["The valence bands are as high at the zone-boundary point k = (0.5, 0, 0.5), to within 0.01 eV."]}, "run_times": {"this_property": ["HSE06 single point (15 atoms, 4×4×4 k-mesh): 6 s on 16 vCPUs (AMD EPYC).", "HSE06 single point with band energies (15 atoms, 3×3×3 k-mesh, bands at 1 k-point): 9 s on 16 vCPUs (Intel Xeon).", "HSE06+SOC single point with band energies (15 atoms, 3×3×3 k-mesh, bands at 1 k-point): 56 s on 16 vCPUs (Intel Xeon).", "Together these used 19 vCPU-minutes."]}}